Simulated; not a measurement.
{"formula": "C20H11N3", "space_group": "P-1", "property": "relaxed structure and formation energy", "method": {"name": "r²SCAN+rVV10", "program": "dft", "known_error": "On molecular and organic crystals with hydrogen in our tests, none with a Hubbard U, it put 14 formation energies 0.1 eV per atom below their measured enthalpies, and made volumes 5% too small, on average. Its competing phases and elements may have used any of our builds. Put on one zero, their energies agreed within 0.13 meV per atom in nine of ten, but about one magnetic run in fifty ended in another state."}, "notes": ["The hull is built from a list of measured and predicted phases of these elements, in the same method. Most of those were relaxed by a learned potential and then loosely by DFT, which in a few left the potential's cell as it was.", "The formation energy leaves out zero-point energy, which matters with so much hydrogen, and in our tests those of compounds rich in N–H bonds lay 0.06 to 0.19 eV per atom below their measured enthalpies.", "The cohesive energy is relative to free atoms, and not to free molecules.", "An organic compound can lie far above the hull and still keep, since its bonds change only over high barriers.", "The groups are judged by their atoms' distances, and leave out bonds to metals.", "A label such as C1 counts that element's sites, in the structure's order.", "The formation energy is relative to graphite, H₂ molecules and N₂ molecules.", "Our list of phases has no other structure of this formula, so none was compared."], "caution": "Some of these results are doubtful; see the notes after them.", "values": {"formation_energy_eV_per_atom": 0.085, "energy_above_hull_meV_per_atom": 233, "cohesive_energy_eV_per_atom": 5.63, "band_gap_eV": 1.43, "gap_is_direct": false, "least_direct_gap_eV": 1.51, "density_g_per_cm3": 1.48, "volume_Å3_per_atom": 9.71, "magnetic_order": "none", "covalent_groups_of_non_metals_per_formula_unit": {"C20H11N3": 1}, "dimensions_of_bonding": 0, "is_polar": false, "nearest_neighbours_Å": {"H–N": 1.01, "C–H": 1.08, "C–N": 1.16, "C–C": 1.37}, "neighbours": {"C1 and C13": "1 N at 1.16 Å and 1 C at 1.42 Å (N–C–C 177 to 178°)", "C2, C3, C5, C6, C11, C14, C17, C18, C19 and C20": "1 H at 1.08 to 1.09 Å and 2 C at 1.37 to 1.43 Å (C–C–C 118 to 132°)", "C4, C7, C10, C12, C15 and C16": "3 C at 1.38 to 1.43 Å", "C8 and C9": "1 N at 1.37 to 1.38 Å and 2 C at 1.38 to 1.42 Å", "H1, H2, H4, H5, H6, H7, H8, H9, H10 and H11": "1 C at 1.08 to 1.09 Å", "H3": "1 N at 1.01 Å, facing 1 N at 2.09 Å (N–H···N 149°)", "N1 and N3": "1 C at 1.16 Å", "N2": "1 H at 1.01 Å and 2 C at 1.37 and 1.38 Å (C–N–C 109°)"}, "lowest_mixture_of_other_formulas": [{"formula": "C", "share_of_atoms": 0.574}, {"formula": "NH3", "space_group": "P2_13", "share_of_atoms": 0.353, "formation_energy_eV_per_atom": -0.365, "structure_is_from": "the Materials Project"}, {"formula": "CH4", "space_group": "I-43m", "share_of_atoms": 0.073, "formation_energy_eV_per_atom": -0.258, "structure_is_from": "the Materials Project"}], "energy_above_that_mixture_meV_per_atom": 233}, "structure": {"cell": {"a": 7.316, "b": 9.207, "c": 10.521, "alpha": 75.9, "beta": 74.78, "gamma": 81.16}, "sites": [["C", "2i", 0.1066, 0.4385, 0.1857], ["C", "2i", 0.1583, 0.6225, 0.2945], ["C", "2i", 0.1693, 0.7592, 0.4591], ["C", "2i", 0.1862, 0.5728, 0.1769], ["C", "2i", 0.1905, 0.0816, 0.8369], ["C", "2i", 0.1976, 0.1673, 0.9258], ["C", "2i", 0.2087, 0.7531, 0.3217], ["C", "2i", 0.2106, 0.8847, 0.4917], ["C", "2i", 0.243, 0.0581, 0.5983], ["C", "2i", 0.2437, 0.1386, 0.6969], ["C", "2i", 0.259, 0.3122, 0.8774], ["C", "2i", 0.2868, 0.0075, 0.3904], ["C", "2i", 0.2869, 0.641, 0.0467], ["C", "2i", 0.2883, 0.8747, 0.2205], ["C", "2i", 0.3034, 0.287, 0.6471], ["C", "2i", 0.3051, 0.118, 0.4589], ["C", "2i", 0.3097, 0.3709, 0.7412], ["C", "2i", 0.3259, 1.0006, 0.2541], ["C", "2i", 0.3585, 0.347, 0.5057], ["C", "2i", 0.3638, 0.2643, 0.4128], ["H", "2i", 0.0836, 0.5472, 0.3827], ["H", "2i", 0.1074, 0.6671, 0.5364], ["H", "2i", 0.1261, 0.8502, 0.7038], ["H", "2i", 0.1472, 0.9684, 0.8747], ["H", "2i", 0.1571, 0.1236, 0.0335], ["H", "2i", 0.2663, 0.3781, 0.9478], ["H", "2i", 0.3188, 0.8688, 0.1155], ["H", "2i", 0.354, 0.484, 0.7049], ["H", "2i", 0.3863, 0.0933, 0.1766], ["H", "2i", 0.3985, 0.461, 0.473], ["H", "2i", 0.4129, 0.3086, 0.3056], ["N", "2i", 0.0383, 0.3292, 0.1969], ["N", "2i", 0.1878, 0.9177, 0.6161], ["N", "2i", 0.3705, 0.6905, 0.9386]], "relaxed_in": "r²SCAN+rVV10", "before_relaxation": {"source": "a measured one from the Crystallography Open Database", "space_group": "P-1", "cell": {"a": 7.476, "b": 9.312, "c": 10.642, "alpha": 76.16, "beta": 74.69, "gamma": 81.38}, "sites": [["C", "2i", 0.1076, 0.4384, 0.1862], ["C", "2i", 0.1573, 0.6227, 0.2937], ["C", "2i", 0.169, 0.7602, 0.456], ["C", "2i", 0.186, 0.573, 0.1792], ["C", "2i", 0.1889, 0.0811, 0.8311], ["C", "2i", 0.1942, 0.1658, 0.9194], ["C", "2i", 0.2081, 0.7532, 0.3214], ["C", "2i", 0.2105, 0.8849, 0.4885], ["C", "2i", 0.2434, 0.0571, 0.594], ["C", "2i", 0.2433, 0.1367, 0.6928], ["C", "2i", 0.2554, 0.3082, 0.8725], ["C", "2i", 0.2871, 0.0047, 0.3892], ["C", "2i", 0.2872, 0.6408, 0.0488], ["C", "2i", 0.2878, 0.8724, 0.2216], ["C", "2i", 0.3042, 0.2818, 0.6444], ["C", "2i", 0.3061, 0.1144, 0.4575], ["C", "2i", 0.3082, 0.3651, 0.7387], ["C", "2i", 0.3261, 0.9958, 0.2548], ["C", "2i", 0.3619, 0.3398, 0.5046], ["C", "2i", 0.3669, 0.2586, 0.413], ["H", "2i", 0.0911, 0.5592, 0.3702], ["H", "2i", 0.1151, 0.6813, 0.5235], ["H", "2i", 0.1421, 0.8602, 0.6893], ["H", "2i", 0.1481, 0.9843, 0.8637], ["H", "2i", 0.1562, 0.1277, 0.0125], ["H", "2i", 0.2603, 0.3656, 0.9341], ["H", "2i", 0.315, 0.8664, 0.1305], ["H", "2i", 0.3484, 0.4622, 0.7085], ["H", "2i", 0.3788, 0.0751, 0.1871], ["H", "2i", 0.3981, 0.4381, 0.4747], ["H", "2i", 0.4105, 0.2981, 0.3206], ["N", "2i", 0.0419, 0.3308, 0.1961], ["N", "2i", 0.1864, 0.9182, 0.612], ["N", "2i", 0.3687, 0.689, 0.9439]]}}, "measured": ["Measured at 173 K: a = 7.476 Å, b = 9.312 Å, c = 10.642 Å, α = 76.16°, β = 74.69° and γ = 81.38° (Journal of Organic Chemistry, 2009; COD 4024879). The relaxed volume is 4.4% smaller. In the measured cell, the relaxed fractional coordinates put every atom but H within 0.09 Å of its measured place, and every H within 0.23 Å. A measured place of H is often rough, above all where it was found with X-rays, which hardly see H and put it too near the atom that it is bonded to."], "notes_on_the_results": {"notes": ["DFT reaches this structure both by itself and after a learned potential has taken the relaxation's first steps. No distortion of lower symmetry was looked for, except any that an order of spins or orbitals brings, so the crystal may be unstable against one.", "The strongest bonds, judged by their lengths, form separate C₂₀H₁₁N₃ groups, and the shortest contact between those is H–H at 2.00 Å. Between atoms other than H it is N–N at 3.01 Å.", "No moments survive from a start with parallel spins.", "The band gap is indirect, from the zone-boundary point k = (0, 0.5, 0) to a point near k = (0.5, 0.33, 0.67). The least direct gap lies at a point near k = (0.29, −0.4, 0.28). Here k is in the reciprocal axes of the conventional cell.", "In our tests on crystals of molecules, so narrow a gap in r²SCAN+rVV10 was typically 25 to 40% narrower than HSE06's, which may itself be too narrow."]}, "run_times": {"relaxation_and_ground_state": ["The learned potential PET-MAD, first guess at the structure, which DFT may not use (68 atoms): 40 s on 4 vCPUs (Intel Xeon).", "r²SCAN+rVV10 single point, 2 runs (68 atoms, 18 k-points, spin-polarised): 12 to 17 s each on 16 vCPUs.", "r²SCAN+rVV10 relaxation, 5 runs (68 atoms): from 8 s (18 k-points, 2 steps) to 57 s (18 k-points, 12 steps) on 16 vCPUs, summing to 2.8 min.", "r²SCAN+rVV10 single point with band energies, 3 runs (68 atoms, 18 k-points): from 14 s (bands at 59 k-points) to 25 s (bands at 15 k-points) on 16 vCPUs, summing to 59 s.", "Together these used 70 vCPU-minutes."]}}